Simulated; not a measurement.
{"formula": "Ca3ZnGa3Ge2", "space_group": "P-62m", "property": "optical response and colour of a metal", "method": {"name": "r²SCAN", "program": "dft", "known_error": "In our tests on 21 metals, its reflectance near 633 nm missed the measured one by 4 percentage points in the median, but by 19 to 28 in copper, TiN and AuAl₂, and in an earlier test by 38 in VN."}, "notes": ["The spectrum is that of independent particles, without local fields or spin–orbit coupling. The free electrons' damping isn't calculated, but taken as 0.1 eV. The transitions between bands are smeared by 0.1 eV, and their lifetimes, which would smooth peaks and dips, are left out.", "A reflectance is a flat surface's at normal incidence, and the colour is that of its mirror reflection in daylight. They and ε are means over polarisations. The film is free-standing and has that mean ε, and the sunlight is AM1.5G. The sphere is far smaller than the wavelength, and a value for a range is a mean over photon energy.", "The lowest plasmon is taken as the first energy at which ε₁ rises through zero with an ε₂ under 2, or under 5 if that zero is sharp. The strongest peak of energy loss can lie far higher. Over 8 eV ε₁ often grazes zero, so the plasmon can be many eV wide, and another zero could have counted. Its energy hasn't been tested against measurement."], "values": {"unscreened_plasma_energy_of_free_electrons_eV": 3.51, "least_unscreened_plasma_energy_over_polarisations_eV": 3.39, "polarisation_of_plasmon_and_onset": "none, as they are those of the mean ε", "lowest_plasmon_eV": 13.42, "interband_onset_eV": null, "reflectance_percent": {"450 nm": 60, "550 nm": 65, "633 nm": 63, "650 nm": 62}, "permittivity_at_633_nm": {"ε1": 2.8, "ε2": 38}, "interband_ε2": {"0.5 eV": 12, "0.75 eV": 13, "1 eV": 30, "1.25 eV": 43, "1.5 eV": 33, "2 eV": 38, "3 eV": 15, "5 eV": 5.0}, "colour_CIELAB": {"L*": 84, "a*": -2, "b*": 4, "C*": 4}, "sunlight_absorbed_by_an_opaque_piece_percent": 40, "daylight_through_a_10_nm_film_percent": 13, "width_of_hyperbolic_range_eV": 0.0, "absorption_of_a_small_sphere_in_water_um2_per_um3": {"400 to 700 nm": 13, "700 to 1350 nm": 3.4}, "mean_interband_ε2_from_800_to_2500_nm": 27}, "structure": {"cell": {"a": 7.064, "c": 4.324}, "sites": [["Ca", "3f", 0.4167, 0, 0], ["Zn", "1a", 0, 0, 0], ["Ga", "3g", 0.7562, 0, 0.5], ["Ge", "2d", "1/3", "2/3", 0.5]], "relaxed_in": "r²SCAN", "starting_structure": "a calculated one from the Alexandria database"}, "ground_state": {"method": "r²SCAN", "program": "dft", "energy_above_hull_meV_per_atom": 76, "magnetic_order": "none"}, "notes_on_the_results": {"notes": ["The free electrons' plasma energy is 3.51 eV (3.4 across c and 3.7 along c). The mean ε₁ first rises through zero at 0.59 eV, but with an ε₂ of 18 that is too damped to count as a plasmon. The lowest zero that is sharp, or has little loss, is the plasmon at 13.42 eV.", "Up to 8 eV, the mean ε₂ of the transitions between bands has local peaks of 44 at 1.2 eV and 38 at 2.0 eV. It is already over 1 at 0.3 eV, the lowest energy that is looked at, so no onset is given. A clear window, in which it stays under 1 just above the plasmon, is looked for only where the plasmon lies under 5 eV.", "At 633 nm, by axis, ε is 5.6 + 41i across c and −3.0 + 31i along c.", "The absorption of a small sphere of it in water has no strong, clear peak between 0.5 and 5 eV, but rises to 99 μm² per μm³ by 5 eV. The sphere's plasmon needs ε₁ near −3.5 and a small ε₂.", "From 3.71 eV to 4.52 eV, ε₁ is negative for one polarisation and positive for another, and that is the widest of several such stretches. But to count as hyperbolic it has to be larger in size than ε₂ in both, and no such range is 0.05 eV wide. Within that stretch it comes nearest at 4.12 eV, where ε is −8.4 + 7.1i across c and 1.4 + 8.3i along c."]}, "run_times": {"this_property": ["r²SCAN single point with independent-particle optics (9 atoms, 360 k-points, 125 bands, k·p interpolation between the k-points): 91 s on 4 vCPUs (AMD EPYC)."]}}